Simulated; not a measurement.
{"formula": "V2CoPt9", "space_group": "P4/mmm", "property": "electric field gradients and quadrupole couplings", "method": {"name": "r²SCAN", "program": "dft", "known_error": "In our tests on 74 crystals, none a known magnet or with a U, 83 quadrupole couplings lay typically 10% from the measured ones, but small ones can be far off, and in four salts with nearly degenerate d orbitals Fe's Mössbauer splittings were mostly 1.6 to 3 times too large."}, "notes": ["Spin–orbit coupling is left out, which can move the gradients at and beside Pt. In our tests it moved some heavy elements' by next to nothing, and Bi's in Bi₂Se₃ by over half.", "The gradients are those of the magnetic state, whose order, uneven filling of the orbitals or slight distortion can give a site a gradient or an asymmetry that the structure's symmetry forbids.", "The remaining notes are on the crystal's structure and ground state.", "r²SCAN puts the magnetic metals Cr, Fe and Co too low in energy beside many of their compounds, so one that has been made can seem unstable, most of all where that element is among its competing phases.", "r²SCAN can give a metal moments that are too large, or that the real one lacks, and can choose the wrong order."], "caution": "Some of these results are doubtful; see the notes after them.", "values": {"sites": null}, "structure": {"cell": {"a": 3.882, "c": 11.69}, "sites": [["V", "2g", 0, 0, 0.3281], ["Co", "1a", 0, 0, 0], ["Pt", "1c", 0.5, 0.5, 0], ["Pt", "2e", 0, 0.5, 0.5], ["Pt", "2h", 0.5, 0.5, 0.334], ["Pt", "4i", 0, 0.5, 0.1682]], "relaxed_in": "r²SCAN", "starting_structure": "a calculated one from the Alexandria database"}, "ground_state": {"method": "r²SCAN", "program": "dft", "energy_above_hull_meV_per_atom": 4, "magnetic_order": "ferromagnetic", "kind_of_order_is_decided_in_this_method": false}, "notes_on_the_results": {"notes": ["The gradients are for atoms at rest. Vzz is the tensor's principal value of largest size, in 10²¹ V/m², and η its asymmetry. A site's number counts its element's sites in the structure's order. None is given as a value, since a gradient at Pt didn't settle.", "The gradient at Pt1 didn't settle, since its Vzz of about −3.97 changes by 3.65 on a coarser mesh of k-points.", "At Pt2, Vzz = −6.62 at right angles to c and η = 0.01.", "At Pt3, Vzz = −8.06 along c and η = 0.", "At Pt4, Vzz = −6.74 at right angles to c and η = 0.03. A coarser mesh of k-points changes it by 20%.", "By Löwdin's projections, Pt2's d orbitals hold 8.95 electrons, and dxy + dx²−y² − (dxz + dyz)/2 − dz² is +0.05, with z along the axis of Vzz; Pt3's d orbitals hold 8.94 electrons, and dxy + dx²−y² − (dxz + dyz)/2 − dz² is +0.02, with z along the axis of Vzz; Pt4's d orbitals hold 8.96 electrons, and dxy + dx²−y² − (dxz + dyz)/2 − dz² is +0.04, with z along the axis of Vzz. These counts move charge from anions to cations, so they compare only between sites with like neighbours, and to about 0.03 electron. A positive imbalance makes Vzz more positive, but uneven p orbitals, which aren't counted, often outweigh it.", "Vzz at other sites: V −2.72, Co +0.33. Vzz at Co is unsure, since it changes much with the k-points.", "At another element's site that isn't called unsure, a coarser mesh of k-points may change the gradient by up to a quarter, or by 0.04 × 10²¹ V/m² where it is small.", "The remaining notes are on the crystal's structure and ground state.", "The magnetic order is undecided, since the lowest states are too close to rank with confidence."]}, "run_times": {"this_property": ["r²SCAN single point with electric field gradients, 2 runs (12 atoms, spin-polarised, 800 eV cutoff): 2.1 min (486 k-points) and 4.1 min (1,024 k-points) on 16 vCPUs.", "r²SCAN single point (12 atoms, 486 k-points, spin-polarised): 75 s on 16 vCPUs (Intel Xeon).", "Together these used 2.0 vCPU-hours."]}}